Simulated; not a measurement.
{"step": "Rh(CH2CHCHCH2)* → Rh* + CH2CHCHCH2*", "face": "Rh(211)", "about": "Part of a network of reactions for the thermal atomic layer deposition of Rh on itself. The slab was cut from the crystal at rev-vdW-DF2's lattice (a = 3.811 Å), and is 8.4 Å thick, with its lowest 50% of atoms held. It has (111) terraces three atoms wide, between (100) steps. In rev-vdW-DF2's tests of this slab with Cl, CO and an adatom, a finer k-mesh than the energies' moved an energy of adsorption by up to 0.02 eV (1.3%), a wider cell (where the site was the same) by 0.006 eV (0.4%), and more held layers by 0.03 eV (1.7%), where the percentages are of those energies' mean size. The clean slab has no moment in rev-vdW-DF2, but r²SCAN+rVV10 has a magnetic state that is 2 meV an atom lower, which isn't used.", "method": "Plane-wave PAW DFT in our DFT code. rev-vdW-DF2 made the structures and vibrations, from starts that learned potentials proposed, and r²SCAN+rVV10, optB88-vdW and RPBE are single points on those structures. optB88-vdW is close kin to rev-vdW-DF2, so their agreement shows little, and RPBE has no dispersion, so it binds large fragments too weakly. A star marks what is adsorbed. Each fragment is alone in its cell on a clean face, where a film that grows is crowded and rough. Energies are electronic, with no zero-point energy unless they say so. The slab is Rh72, with its lowest 36 atoms held, in a cell of 1.07 nm² by 25 Å, with a dipole correction. Its k-mesh is 2×2 shifted for structures and 3×3 for energies, which are extrapolated from a Gaussian smearing of 0.2 eV. Each energy had a search for lower electronic states. rev-vdW-DF2's also tested for a magnet, and the other methods have spin only where it found one. Wavenumbers are with the slab held still, so by the reduced mass the stretch of a bond to one of its atoms is too low, by up to about half where that atom is much the lighter. Reactants and products are each at their lowest found, and apart, from runs that aren't among those timed here. Atoms count as bonded within 1.22 times the sum of their covalent radii plus 0.1 Å, and hollows of different stacking aren't told apart.", "search": "The learned potential PET-MAD began 32 scans, and refined the lowest, which it also tried at 24 other places. Another learned potential climbed from 32 copies of the lowest tops. DFT tried 3 of the lowest paths, and a lower one may exist. Moves between sites and conformers are taken to be faster than the step. One calculator jumped between all these structures, which is the likely cause of any warning on its trajectory's energy.", "known_errors": ["Against 15 barriers of small molecules on Ru, Rh, Ir and NiAl, derived from measurements (three are those of functionals that match molecular beams, one of them RPBE), the mean absolute error was 0.41 eV (46% of the mean size) in rev-vdW-DF2, 0.50 (55%) in r²SCAN+rVV10, 0.35 (39%) in optB88-vdW and 0.16 (18%) in RPBE. On average rev-vdW-DF2 put the 7 from the gas 0.56 eV (77%) too low, the 5 splittings on the surface 0.29 eV (31%) too low and the 3 recombinations 0.28 eV (22%) too high. In rev-vdW-DF2, 29 differences between them of over 0.2 eV (0.87 on average) were 58% off, and 86% had the right sign. So rev-vdW-DF2 missed our pass mark (0.2 eV and 25%, with differences under 50% off and 85% right in sign). RPBE met it. Trends between faces are barely tested. No measured case had a halogen, a precursor or a large ligand, or was on Mo or a silicide.", "In all 26 whole reactions that were checked against tabulated enthalpies (of metal halides, carbonyls and RuO₄), all four methods put the way from the gaseous precursor to the film too far uphill, by a mean 1.6 to 1.9 eV a molecule (47% to 57% of the mean size). Their spread doesn't show this error, and how it's shared among the steps is unknown.", "A random 162 steps were searched again on PET-MAD alone, about three times as hard and from another seed. In rev-vdW-DF2 its top was over 0.1 eV lower (about 14% of a typical barrier) in 24, and that much higher in 11. Only 10 of the lower ones were converged saddles that lead to the products, and those were at most 0.5 eV lower.", "As a test of the program alone, VASP made r²SCAN+rVV10 single points on the same structures for 1099 steps of smaller fragments without spin. Its barriers differed from our DFT code's by a mean 0.004 eV (0.6% of their mean size), and by at most 0.03."], "outcome": "The top is a saddle that was converged on DFT's forces, with a negative curvature along its mode. DFT relaxations from its two sides gave the structures before and after it. Those could stop at 0.05 eV/Å, so either may be a shelf and no true minimum. The saddle's mode hardly changes the reacting Rh–C distance, so it's mainly another motion, such as a turn, a slide or an approach to the slab.", "top_above_the_reactants_eV": {"rev-vdW-DF2": 0.33, "r²SCAN+rVV10": 0.29, "optB88-vdW": 0.37, "RPBE": 0.41, "range": "0.12 eV, 34% of their mean size (0.08 eV without RPBE)"}, "reaction_energy_eV": {"rev-vdW-DF2": -0.09, "r²SCAN+rVV10": -0.17, "optB88-vdW": -0.07, "RPBE": -0.06, "range": "0.11 eV, of values near zero (0.10 eV without RPBE)", "signs": "agree"}, "rates": {"about": "By transition-state theory, at kT/h over the highest in free energy of the top and the two sides, with no tunnelling, diffusion or count of equivalent paths. Where two fragments meet, a constant is per site, and is to be multiplied by both coverages. The adsorbate's atoms vibrate harmonically on a rigid slab, with imaginary modes and those under 50 cm⁻¹ raised to that, which understates the entropy of what is loosely bound.", "°C": [200, 300, 400], "forward": {"rev-vdW-DF2_zero_point_change_to_the_top_eV": -0.01, "rev-vdW-DF2_prefactor_over_the_top_at_300_°C_per_s": "2.8e+12", "log10_rate_constant_per_s": {"rev-vdW-DF2": [9.0, 9.6, 10.1], "r²SCAN+rVV10": [9.5, 10.0, 10.4], "optB88-vdW": [8.6, 9.3, 9.8], "RPBE": [8.2, 9.0, 9.5], "range": [1.3, 1.0, 0.9], "range_without_RPBE": [0.9, 0.7, 0.6]}}, "backward": {"rev-vdW-DF2_zero_point_change_to_the_top_eV": -0.03, "rev-vdW-DF2_prefactor_over_the_top_at_300_°C_per_s": "2.3e+12", "log10_rate_constant_per_s": {"rev-vdW-DF2": [8.1, 8.8, 9.4], "r²SCAN+rVV10": [7.7, 8.6, 9.2], "optB88-vdW": [8.0, 8.8, 9.3], "RPBE": [7.6, 8.4, 9.0], "range": [0.5, 0.4, 0.4], "range_without_RPBE": [0.4, 0.2, 0.2]}}}, "in_rev-vdW-DF2": {"apart": {"Rh(CH2CHCHCH2)*": "Rh to 5 Rh; C to 1 Rh (×2)", "Rh*": "Rh to 5 Rh", "CH2CHCHCH2*": "C to 2 Rh (×2); C to 1 Rh (×2)"}, "along_the_path": {"before": {"eV_against_the_top_on_the_structures_mesh": -0.35, "parting_Rh1–C2_Å": 2.11, "bonded": "Rh to 5 Rh; C to 1 Rh (×2)"}, "top": {"eV_against_the_top_on_the_structures_mesh": 0.0, "parting_Rh1–C2_Å": 2.13, "bonded": "Rh to 5 Rh; C to 1 Rh (×3)"}, "after": {"eV_against_the_top_on_the_structures_mesh": -0.35, "parting_Rh1–C2_Å": 2.92, "bonded": "Rh to 5 Rh; C to 1 Rh (×4)"}}, "at_the_top": {"bonds_to_the_slab_Å": {"Rh1–Rh(s)": [2.55, 2.6, 2.62, 2.65, 2.66], "C5–Rh(s)": [2.26], "C7–Rh(s)": [2.28], "C9–Rh(s)": [2.11]}, "own_bonds_Å": {"Rh1–C2": 2.13, "C2–C5": 1.44, "C5–C7": 1.44, "C7–C9": 1.43}, "bader_charge_e": -0.1, "bader_charges_e": {"Rh1": 0.07, "C2": -0.15, "C5": -0.08, "C7": -0.08, "C9": -0.11}, "work_function_eV": {"clean": 5.15, "with_it": 4.46}, "d_band_centre_of_the_bonded_atoms_when_clean_eV": -1.73, "largest_move_of_a_slab_atom_Å": 0.17, "wavenumbers_cm-1": "85i 71 92 108 127 169 261 281 325 413 425 490 541 715 848 857 888 914 942 989 1142 1164 1209 1296 1370 1424 1460 2803 2998 3007 3050 3052 3086", "structure_Å": "Rh1 0.00 0.00 0.76; C2 -1.34 -0.21 2.40; H3 -0.53 0.37 2.91; H4 -1.52 -1.19 2.86; C5 -2.47 0.58 1.98; H6 -2.25 1.63 1.78; C7 -3.87 0.29 2.13; H8 -4.18 -0.72 2.44; C9 -4.85 1.34 2.14; H10 -4.49 2.37 2.31; H11 -5.83 1.12 2.56; Rh(s) 1.05 -0.78 -1.44; Rh(s) -1.06 0.98 -1.40; Rh(s) 1.35 1.79 -0.67; Rh(s) -2.48 -0.67 0.10; Rh(s) -0.36 -2.48 0.01; Rh(s) -4.66 0.91 0.08"}}, "run_times": ["a search for a fragment's poses with the learned potential PET-MAD (83 atoms): 600 s on 16 vCPUs (AMD EPYC).", "a search for a step's saddles with the learned potential PET-MAD (83 atoms): 2,957 s on 16 vCPUs (Intel Xeon).", "rev-vdW-DF2 search for a saddle and its ends in our DFT code, with the learned potential PET-MAD choosing the steps, 2 runs (83 atoms): 955 to 966 s each on 16 vCPUs (AMD EPYC, Intel Xeon).", "rev-vdW-DF2 relaxation of a slab in our DFT code (72 atoms): 34 s on 16 vCPUs (AMD EPYC).", "rev-vdW-DF2 single point on a slab in our DFT code, with a search for lower electronic states, 3 runs (72 to 83 atoms): 25 to 474 s each on 16 vCPUs (AMD EPYC).", "r²SCAN+rVV10 single point on a slab in our DFT code, with a search for lower electronic states, 2 runs (72 to 83 atoms): 122 to 290 s each on 16 vCPUs (AMD EPYC).", "optB88-vdW single point on a slab in our DFT code, with a search for lower electronic states, 2 runs (72 to 83 atoms): 38 to 110 s each on 16 vCPUs (AMD EPYC).", "RPBE single point on a slab in our DFT code, with a search for lower electronic states, 2 runs (72 to 83 atoms): 29 to 38 s each on 16 vCPUs (AMD EPYC).", "searches for saddles and their ends with a learned potential, and not DFT (83 atoms): 35 s on one shared H100.", "rev-vdW-DF2 force constants of an adsorbate by finite differences in our DFT code, 2 runs (83 atoms): 536 to 1,378 s each on 16 vCPUs (AMD EPYC, Intel Xeon)."]}